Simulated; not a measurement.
{"formula": "Li3RhH4", "space_group": "Cmcm", "property": "Seebeck coefficient against doping and temperature", "of": {"carriers": "holes"}, "method": {"name": "Boltzmann equation at a constant relaxation time, on r²SCAN's bands with spin–orbit coupling", "program": "The DFT code and BoltzTraP2 26.3.1", "known_error": "In our tests on 18 doped crystals with gaps under 1 eV in r²SCAN, it missed 76 measured coefficients by 24 μV/K in the median, and nine in ten by under 100. Our checks add no k-points between the lines that a note describes, so a value can occasionally be off by several times what they show, above all where many bands cross near an edge, as in a supercell."}, "notes": ["The undoped values hang on the gap, and the coefficient above all on the assumption that electrons and holes have the same relaxation time. At 300 K they hold only for a perfect crystal, since a real one's defects can outnumber so few carriers.", "Each mass is that of one parabolic band with as many holes and the same conductivity or Seebeck coefficient. Those are of the holes alone, and count the undoped crystal's own among them.", "While one sign of carrier conducts, the coefficient depends on how the relaxation time changes with energy, and not on its length. The second set of values has scattering in proportion to the density of states, which in doped crystals missed measurements by more, nearly always falling short, and sometimes had the wrong sign.", "The highest power factor is sought among the dopings of 10¹⁷ to 10²¹ per cm³ that give the coefficient the carriers' own sign, and leave the Fermi level within 0.5 eV of the gap.", "Doping only moves the Fermi level in the static crystal's bands, which is crude at 10²¹ per cm³. Phonon drag and polarons are left out, and whether the crystal can be so doped or so heated isn't calculated."], "caution": "Some of these results are doubtful; see the notes after them.", "structure": {"cell": {"a": 3.743, "b": 8.901, "c": 8.793}, "sites": [["Li", "4c", 0, 0.0099, 0.25], ["Li", "8f", 0, 0.3373, 0.0699], ["Rh", "4c", 0, 0.7015, 0.25], ["H", "8f", 0, 0.1691, 0.6132], ["H", "8f", 0, 0.4362, 0.6232]], "relaxed_in": "r²SCAN", "starting_structure": "a calculated one from the Materials Project"}, "values": {"net_doping_per_cm3": [1e+18, 1e+19, 1e+20, 1e+21], "seebeck_coefficient_microvolt_per_K": {"300 K": [678, 480, 282, 93], "600 K": [148, 502, 331, 127], "900 K": [-25, 123, 332, 145]}, "seebeck_coefficient_with_scattering_by_density_of_states_microvolt_per_K": {"300 K": [679, 481, 286, 110], "600 K": [-322, 372, 349, 150], "900 K": [-218, -145, 300, 165]}, "seebeck_coefficient_by_axis_microvolt_per_K": {"a": {"300 K": [678, 479, 282, 93], "600 K": [190, 505, 331, 127], "900 K": [4, 151, 334, 145]}, "b": {"300 K": [702, 505, 313, 123], "600 K": [-450, 272, 352, 140], "900 K": [-352, -322, 203, 147]}, "c": {"300 K": [685, 487, 288, 78], "600 K": [-298, 398, 318, 107], "900 K": [-311, -238, 252, 122]}}, "conductivity_over_relaxation_time_1e18_per_ohm_m_s": {"300 K": [0.063, 0.63, 6.2, 62], "600 K": [0.19, 0.63, 6.1, 60], "900 K": [1.7, 1.7, 6.1, 58]}, "conductivity_over_relaxation_time_by_axis_1e18_per_ohm_m_s": {"a": {"300 K": [0.18, 1.8, 18, 180], "600 K": [0.52, 1.9, 18, 180], "900 K": [4.6, 4.8, 18, 170]}, "b": {"300 K": [0.0011, 0.011, 0.11, 1.5], "600 K": [0.025, 0.018, 0.14, 1.6], "900 K": [0.27, 0.2, 0.18, 1.5]}, "c": {"300 K": [0.0021, 0.021, 0.21, 2.2], "600 K": [0.016, 0.023, 0.2, 1.9], "900 K": [0.17, 0.13, 0.2, 1.7]}}, "undoped_seebeck_coefficient_microvolt_per_K": {"300 K": -204, "600 K": -74, "900 K": -42}, "undoped_seebeck_coefficient_with_scattering_by_density_of_states_microvolt_per_K": {"300 K": -826, "600 K": -383, "900 K": -223}, "undoped_seebeck_coefficient_by_axis_microvolt_per_K": {"a": {"300 K": -127, "600 K": -33, "900 K": -13}, "b": {"300 K": -891, "600 K": -483, "900 K": -353}, "c": {"300 K": -748, "600 K": -402, "900 K": -317}}, "undoped_conductivity_over_relaxation_time_1e18_per_ohm_m_s": {"300 K": 0.00049, "600 K": 0.19, "900 K": 1.7}, "undoped_conductivity_over_relaxation_time_by_axis_1e18_per_ohm_m_s": {"a": {"300 K": 0.0013, "600 K": 0.52, "900 K": 4.6}, "b": {"300 K": 0.0001, "600 K": 0.035, "900 K": 0.28}, "c": {"300 K": 6.2e-05, "600 K": 0.021, "900 K": 0.17}}, "undoped_carriers_of_each_sign_per_cm3": {"300 K": 2800000000000000.0, "600 K": 1.2e+18, "900 K": 1.2e+19}, "fermi_level_below_the_valence_band_top_eV": {"300 K": [-0.15, -0.09, -0.02, 0.07], "600 K": [-0.3, -0.21, -0.09, 0.06], "900 K": [-0.34, -0.31, -0.17, 0.05]}, "conductivity_mass_in_electron_masses": {"300 K": [0.45, 0.45, 0.45, 0.46], "600 K": [0.46, 0.46, 0.46, 0.47], "900 K": [0.48, 0.48, 0.48, 0.49]}, "seebeck_mass_in_electron_masses": {"300 K": [4.2, 4.2, 4.1, 3.3], "600 K": [3.1, 3.1, 3.0, 2.4], "900 K": [2.4, 2.4, 2.4, 1.9]}, "highest_power_factor_over_relaxation_time_1e10_W_per_m_K2_s": {"300 K": 68, "600 K": 110, "900 K": 130}, "doping_at_that_power_factor_per_cm3": {"300 K": 4e+20, "600 K": 6e+20, "900 K": 6e+20}, "seebeck_coefficient_at_that_power_factor_microvolt_per_K": {"300 K": 163, "600 K": 180, "900 K": 188}, "gap_of_these_bands_eV": 0.52}, "ground_state": {"method": "r²SCAN", "program": "dft", "energy_above_hull_meV_per_atom": 0, "magnetic_order": "none"}, "notes_on_the_results": {"notes": ["The undoped crystal's own electrons and holes change the coefficient by 10 μV/K or more up to 10¹⁹ per cm³ at 600 K and up to 10²⁰ at 900 K, and the second set's often at heavier doping and lower temperature too. Those values, of which some even have their sign reversed, hang on the gap, and on giving electrons and holes the same relaxation time. r²SCAN usually makes a gap too narrow. HSE06 gives these bands a gap of 1.00 eV.", "The bands have a gap of 0.52 eV, against a gap of 0.54 eV without spin–orbit coupling.", "Within 0.3 eV of their top, the valence bands have maxima at a point near k = (0.51, 0.03, 0.02) (2 valleys) and at the zone-boundary point k = (0.5, 0.5, 0.5) (one valley, 0.04 eV lower). Here k is in the reciprocal axes of the conventional cell. Valleys with a barrier of under 15 meV between them count as one. Where two bands cross, the interpolation can make the crossing look like a valley.", "The sums count the calculated bands' states within 1.2 eV of the band edges, with BoltzTraP2's limit on the Fermi function's argument (fd._FD_XMAX) set to 60. For the second set, our script finds the mean squared velocity at each energy in bins of 0.005 meV, on up to eight randomly shifted k-meshes.", "BoltzTraP2 interpolated the bands from 1,133 k-points that symmetry leaves distinct, and misses further points near the edges by about 2 meV. The crystal's lattice planes lie up to 8.8 Å apart, so each k-point near a band edge was put on a line of 16 across the zone, at right angles to those planes. As a check, the sums were repeated with lines of half as many, and with a Fourier series that is smoother from one line to the next, each time with other random shifts. That changes the given tables of Seebeck coefficients and conductivities by 1% or less, with a coefficient's size taken as at least 86 μV/K and at most 500.", "The values without an axis are for grains of all orientations side by side. It can conduct under 5% as well along b and along c as it does at best, so the coefficient there is of little use, and a few carriers of the other sign can set it.", "The remaining notes are on the crystal's structure and ground state.", "At its size, the gap in r²SCAN is typically 20 to 40% too narrow, by our tests, and can be under half the real one."]}, "run_times": {"this_property": ["r²SCAN+SOC single point with band energies, 4 runs (16 atoms, 144 k-points): from 11 s (bands at 65 k-points) to 17 s (bands at 253 k-points) on 16 vCPUs (AMD EPYC), summing to 55 s.", "r²SCAN+SOC single point with band energies, 2 runs (16 atoms, 144 k-points): 18 s (bands at 240 k-points) and 20 s (bands at 239 k-points) on 16 vCPUs (Intel Xeon).", "BoltzTraP2, band interpolation and Boltzmann transport, 3 runs (16 atoms, 5 bands): from 38 s to 86 s (both of those: 1,133 irreducible k-points) on 4 vCPUs (AMD EPYC), summing to 3.3 min.", "BoltzTraP2, band interpolation and search for valleys (16 atoms, 5 bands, 660 irreducible k-points): 39 s on 4 vCPUs (AMD EPYC).", "Together these used 41 vCPU-minutes."]}}